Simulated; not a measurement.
{"formula": "CaNiGe2", "space_group": "Immm", "property": "plasma frequency and Fermi velocity", "method": {"name": "r²SCAN", "program": "The DFT code and BoltzTraP2 26.3.1", "known_error": "In our tests on 28 metals, its plasma frequencies missed the measured ones by 13% in the median and were mostly too high, most of all in the magnets Fe and FeSn, at 1.7 and 2.6 times the measured."}, "notes": ["BoltzTraP2 interpolated the bands from 920 irreducible k-points. The sums over the Fermi surface are at 300 K, without spin–orbit coupling. The plasma frequency is Drude's, unscreened. All electrons are taken to have one mean free path λ, which isn't calculated. Correlations that make electrons heavier are left out."], "values": {"plasma_frequency_eV": 3.4, "rms_fermi_velocity_1e5_m_per_s": 4.84, "resistivity_times_mean_free_path_1e-16_ohm_m2": 22.9, "lowest_plasma_frequency_eV": 2.04, "highest_plasma_frequency_eV": 4.72, "resistivity_times_mean_free_path_along_best_axis_1e-16_ohm_m2": 12.3, "resistivity_times_mean_free_path_along_worst_axis_1e-16_ohm_m2": 51.1}, "structure": {"cell": {"a": 4.265, "b": 8.58, "c": 15.66}, "sites": [["Ca", "4g", 0, 0.2411, 0], ["Ca", "4i", 0, 0, 0.2048], ["Ni", "8l", 0, 0.2507, 0.3499], ["Ge", "4i", 0, 0, 0.4146], ["Ge", "4j", 0.5, 0, 0.0776], ["Ge", "8l", 0, 0.3445, 0.1937]], "relaxed_in": "r²SCAN", "starting_structure": "a guess, made by putting other elements into another crystal's structure, and relaxing or resizing it with learned potentials"}, "ground_state": {"method": "r²SCAN", "program": "dft", "energy_above_hull_meV_per_atom": 41, "magnetic_order": "none"}, "notes_on_the_results": {"notes": ["The plasma frequency is 4.72 eV along a, 2.86 along c and 2.04 along b, with a root mean square of 3.40. On their own k-mesh, these sums have 0.34 states per eV and atom at the Fermi level.", "The resistivity times λ is 12.3 × 10⁻¹⁶ Ω m² along a, 33.2 along c and 51.1 along b, with a harmonic mean of 22.9.", "The remaining notes are on the crystal's structure and ground state.", "The crystal lies 41 meV per atom above another structure of this formula, one from the Materials Project in space group Cmcm."]}, "run_times": {"this_property": ["r²SCAN single point with band energies, 7 runs (16 atoms, 192 k-points): from 20 s (bands at 60 k-points) to 1.8 min (bands at 320 k-points) on 16 vCPUs, summing to 6.4 min.", "BoltzTraP2, band interpolation and Boltzmann transport, 4 runs (16 atoms): from 5 s (8 bands, 60 irreducible k-points) to 9 s (9 bands, 920 irreducible k-points) on 4 vCPUs (AMD EPYC), summing to 26 s.", "Together these used 1.7 vCPU-hours."]}}